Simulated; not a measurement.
{"formula": "HfZr2Fe2Pd2As4", "space_group": "Pm", "property": "relaxed structure and formation energy", "method": {"name": "r²SCAN", "program": "dft", "known_error": "On magnetic metals in our tests, it missed measured formation enthalpies by 0.08 eV per atom and volumes by 2% on average. Its competing phases and elements may have used any of our builds. Put on one zero, their energies agreed within 0.13 meV per atom in nine of ten, but about one magnetic run in fifty ended in another state."}, "notes": ["A learned potential took the relaxation's first steps, and DFT finished it. No distortion of lower symmetry was looked for, except any that an order of spins or orbitals brings, so the crystal may be unstable against one.", "The values with spin–orbit coupling rest on a further run, with no atom moved and the spins started along c. All the others leave it out.", "The hull is built from a list of measured and predicted phases of these elements, in the same method. Most of those were relaxed by a learned potential and then loosely by DFT, which in a few left the potential's cell as it was.", "In our tests the cohesive energies of 22 transition metals missed by 0.4 eV per atom on average, and a compound carries its elements' errors in proportion.", "The states at the Fermi level are averaged over about 0.1 eV.", "A label such as Zr1 counts that element's sites, in the structure's order.", "Our list of phases has no other structure of this formula, so none was compared.", "r²SCAN puts the magnetic metals Cr, Fe and Co too low in energy beside many of their compounds, so one that has been made can seem unstable, most of all where that element is among its competing phases. In our tests, the formation energies of CoSb, Co₂P, Zr₂Co, HfCo₂, FeGe, FeSi and Cr₃Si lay about 0.1 to 0.2 eV per atom above measured ones, but those of Pt's alloys with Cr or Fe (CrPt₃, FePt, FePt₃ and Fe₃Pt) lay about as far below.", "r²SCAN can give a metal moments that are too large, or that the real one lacks, and can choose the wrong order."], "values": {"formation_energy_eV_per_atom": -0.763, "energy_above_hull_meV_per_atom": 53, "cohesive_energy_eV_per_atom": 5.01, "band_gap_eV": 0.0, "states_at_fermi_level_per_eV_per_atom": 0.17, "unenhanced_sommerfeld_coefficient_mJ_per_K2_per_mol_of_atoms": 0.4, "density_g_per_cm3": 8.5, "volume_Å3_per_atom": 17.5, "magnetic_order": "ferromagnetic", "kind_of_order_is_decided_in_this_method": true, "net_moment_μB_per_formula_unit": 4.15, "formation_energy_with_spin_orbit_eV_per_atom": -0.762, "band_gap_with_spin_orbit_eV": 0.0, "states_at_fermi_level_with_spin_orbit_per_eV_per_atom": 0.18, "dimensions_of_bonding": 3, "is_polar": true, "nearest_neighbours_Å": {"Fe–As": 2.44, "Fe–Fe": 2.48, "Pd–As": 2.48, "Zr–As": 2.61, "Hf–As": 2.73}, "neighbours": {"Hf": "5 As (2 at 2.73, 2 at 2.80 and 1 at 2.84 Å), 3 Fe (1 at 2.77 and 2 at 3.03 Å), 3 Pd (2 at 2.99 and 1 at 3.10 Å) and 2 Zr at 3.40 Å [1 more As at 3.80 Å]", "Zr1": "5 As (2 at 2.73, 2 at 2.89 and 1 at 2.90 Å), 3 Fe (1 at 2.74 and 2 at 3.04 Å), 3 Pd (2 at 2.91 and 1 at 3.20 Å), 2 Hf at 3.40 Å and 2 Zr at 3.41 and 3.53 Å", "Zr2": "5 As (1 at 2.61, 2 at 2.73 and 2 at 2.76 Å), 3 Pd (1 at 3.01 and 2 at 3.03 Å), 3 Fe (2 at 3.14 and 1 at 3.36 Å) and 2 Zr at 3.41 and 3.53 Å", "Fe1": "2 Fe at 2.48 Å, 4 As (3 at 2.52 and 1 at 2.53 Å), 1 Hf at 2.77 Å and 4 Zr (2 at 3.04 and 2 at 3.14 Å) [FeAs₄ tetrahedron, angles 99 to 119°]", "Fe2": "4 As (2 at 2.44, 1 at 2.50 and 1 at 2.52 Å), 2 Fe at 2.48 Å, 2 Zr at 2.74 and 3.36 Å and 2 Hf at 3.03 Å", "Pd1": "4 As (2 at 2.57, 1 at 2.64 and 1 at 2.78 Å), 4 Zr (2 at 2.91 and 2 at 3.03 Å), 2 Pd at 2.94 Å and 1 Hf at 3.10 Å", "Pd2": "4 As (1 at 2.48, 2 at 2.57 and 1 at 2.67 Å), 2 Pd at 2.94 Å, 2 Hf at 2.99 Å and 2 Zr at 3.01 and 3.20 Å [PdAs₄ tetrahedron, angles 91 to 121°]", "As1": "3 Fe (2 at 2.44 and 1 at 2.53 Å), 1 Pd at 2.64 Å and 4 Zr (2 at 2.73 and 2 at 2.89 Å)", "As2": "1 Fe at 2.52 Å, 3 Pd (2 at 2.57 and 1 at 2.78 Å), 4 Zr (2 at 2.73 and 2 at 2.76 Å) and 1 Hf at 2.84 Å", "As3": "1 Fe at 2.50 Å, 3 Pd (2 at 2.57 and 1 at 2.67 Å), 2 Hf at 2.73 Å and 1 Zr at 2.90 Å", "As4": "1 Pd at 2.48 Å, 3 Fe at 2.52 Å, 1 Zr at 2.61 Å and 2 Hf at 2.80 Å"}, "shortest_distances_of_other_pairs_Å": {"Hf–Hf": 3.84}, "lowest_mixture_of_other_formulas": [{"formula": "Hf3Pd4As4", "space_group": "Pm", "share_of_atoms": 0.333, "formation_energy_eV_per_atom": -0.847, "structure_is_from": "OQMD"}, {"formula": "ZrAs", "space_group": "P6_3/mmc", "share_of_atoms": 0.301, "formation_energy_eV_per_atom": -1.332, "structure_is_from": "the Materials Project"}, {"formula": "Fe14As", "space_group": "P-1", "share_of_atoms": 0.195, "formation_energy_eV_per_atom": -0.029, "structure_is_from": "our own calculations"}, {"formula": "Zr3Pd4As4", "space_group": "Pm", "share_of_atoms": 0.116, "formation_energy_eV_per_atom": -0.934, "structure_is_from": "OQMD"}, {"formula": "PdAs2", "space_group": "Pa-3", "share_of_atoms": 0.056, "formation_energy_eV_per_atom": -0.345, "structure_is_from": "the Materials Project"}], "energy_above_that_mixture_meV_per_atom": 53}, "structure": {"cell": {"a": 6.608, "b": 3.839, "c": 7.592, "beta": 88.56}, "sites": [["Hf", "1a", 0, 0, 0], ["Zr", "1b", 0.0873, 0.5, 0.6356], ["Zr", "1b", 0.5822, 0.5, 0.4963], ["Fe", "1a", 0.9293, 0, 0.3616], ["Fe", "1b", 0.1478, 0.5, 0.2767], ["Pd", "1a", 0.3841, 0, 0.7576], ["Pd", "1b", 0.6855, 0.5, 0.8805], ["As", "1a", 0.3046, 0, 0.4181], ["As", "1a", 0.7955, 0, 0.6749], ["As", "1b", 0.2919, 0.5, 0.9694], ["As", "1b", 0.7804, 0.5, 0.194]], "relaxed_in": "r²SCAN", "before_relaxation": {"source": "a calculated one from the Open Quantum Materials Database", "space_group": "Pm", "cell": {"a": 6.57, "b": 3.876, "c": 7.51, "beta": 90.12}, "sites": [["Hf", "1a", 0, 0, 0], ["Zr", "1b", 0.0718, 0.5, 0.6292], ["Zr", "1b", 0.5612, 0.5, 0.487], ["Fe", "1a", 0.9109, 0, 0.3615], ["Fe", "1b", 0.1454, 0.5, 0.2632], ["Pd", "1a", 0.3748, 0, 0.7524], ["Pd", "1b", 0.6803, 0.5, 0.8766], ["As", "1a", 0.281, 0, 0.3997], ["As", "1a", 0.782, 0, 0.6686], ["As", "1b", 0.2925, 0.5, 0.9692], ["As", "1b", 0.7834, 0.5, 0.1946]]}}, "notes_on_the_results": {"notes": ["Through its 5 As, Hf shares edges with 2 Hf, 2 Zr, 3 Fe and 3 Pd, and corners with 4 Zr, 3 Fe and 5 Pd. Through its 5 As, Zr1 shares edges with 2 Hf, 4 Zr, 3 Fe and 3 Pd, and corners with 4 Zr (Zr–As–Zr 132 to 143°), 3 Fe and 5 Pd. Through its 5 As, Zr2 shares edges with 4 Zr, 3 Fe and 3 Pd, and corners with 4 Hf, 4 Zr (Zr–As–Zr 132 to 143°), 5 Fe and 3 Pd. Through its 4 As, Fe1 shares edges with 1 Hf, 4 Zr and 2 Fe, and corners with 3 Hf, 2 Zr, 2 Fe (Fe–As–Fe 99°) and 6 Pd. Through its 4 As, Fe2 shares edges with 2 Hf, 2 Zr and 2 Fe, and corners with 6 Zr, 2 Fe (Fe–As–Fe 104°) and 6 Pd. Through its 4 As, Pd1 shares edges with 1 Hf, 4 Zr and 2 Pd, and corners with 3 Hf, 2 Zr, 6 Fe and 2 Pd (Pd–As–Pd 97°). Through its 4 As, Pd2 shares edges with 2 Hf, 2 Zr and 2 Pd, and corners with 2 Hf, 6 Zr, 6 Fe and 2 Pd (Pd–As–Pd 97°).", "The formation energy is relative to hcp Hf, ω-Zr (lower in r²SCAN than its usual form), ferromagnetic bcc Fe, fcc Pd (ferromagnetic in r²SCAN, unlike the real metal; the moments lower that metal by about 10 meV per Pd atom) and black As (not its usual form).", "It has no gap, as the valence and conduction bands overlap, by at least 0.51 eV.", "With spin–orbit coupling it has no gap, as the valence and conduction bands, of both spins together, overlap by at least 0.48 eV. Without it there is none, as they overlap by at least 0.51 eV. The two overlaps come from different k-points, so a change in them needn't all be the coupling's."]}, "run_times": {"relaxation_and_ground_state": ["The learned potential PET-OMat, first guess at the structure, which DFT may not use (11 atoms): 8 s on 4 vCPUs (AMD EPYC).", "r²SCAN single point, 2 runs (11 atoms): 26 s (48 k-points, spin-polarised) and 41 s (240 k-points, light settings) on 4 vCPUs (AMD EPYC).", "r²SCAN single point, 24 runs (spin-polarised): from 16 s (11 atoms, 240 k-points, light settings) to 3.8 min (44 atoms, 120 k-points) on 16 vCPUs, summing to 28 min.", "r²SCAN relaxation, 5 runs (spin-polarised): from 87 s (11 atoms, 210 k-points, 9 steps) to 6.7 min (44 atoms, 54 k-points, 12 steps) on 16 vCPUs (AMD EPYC), summing to 16 min.", "r²SCAN single point with band energies, 3 runs (11 atoms, 480 k-points, spin-polarised): from 41 s (bands at 20 k-points) to 1.7 min (bands at 304 k-points) on 16 vCPUs (AMD EPYC), summing to 3.3 min.", "r²SCAN single point with density of states (11 atoms, 96 k-points, 768-point k-mesh for the density of states, spin-polarised): 46 s on 16 vCPUs (AMD EPYC).", "r²SCAN+SOC single point with density of states (11 atoms, 96 k-points, 768-point k-mesh for the density of states): 1.9 min on 16 vCPUs (AMD EPYC).", "r²SCAN+SOC single point with band energies (11 atoms, 96 k-points, bands at 20 k-points): 59 s on 16 vCPUs (AMD EPYC).", "Together these used 14 vCPU-hours."]}}